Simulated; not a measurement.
{"material": "amorphous Sb₂₂Ge₂₀Se₄₃S₁₅", "family": "selector and phase-change alloys", "design": {"base": "Se", "second": "Ge", "second_percent": 20, "third": "S", "third_percent": 15, "fourth": "Sb", "fourth_percent": 22}, "nominal_atomic_percent": {"Ge": 20.0, "S": 15.0, "Sb": 22.0, "Se": 43.0}, "method": "A learned potential (a NEP) cooled 6 melts of about 100 atoms (starting temperature 1200 K) at 0.7 K/ps, under 0.3 GPa, and another, PET-MAD, annealed them. r²SCAN+rVV10 then relaxed each glass's atoms and volume at 0 K. The melts were cooled under a load, which was chosen to bring six trial glasses near their measured densities. So fast a quench leaves more disorder than a real glass has, and the composition may really crystallise or unmix. VASP then calculated the cells in r²SCAN+rVV10 at one k-point, without spin. A cell counts as relaxed if no force is over 0.15 eV/Å. A learned potential proposes how the ions follow a strain or a field, and directions in which it slides are pinned. That can leave one cell's modulus a fifth too high. The moduli are Voigt's averages, an upper bound. Neighbours are counted within 0.4 Å of the sum of their covalent radii but not across four-membered rings, and their means are over the atoms. The mean bond length averages each kind of bond's median. The formation energy is from the elements' crystals and molecules, whose runs had their own cutoff and k-meshes, with no correction. The electrons' responses are plain r²SCAN's. The spectrum is of independent electrons on a finer mesh, with the empty bands raised by HSE06's shift. Tauc's line is fitted where α is 100,000 to 400,000 per cm. The index is at 1550 nm, from that spectrum alone. The index leaves out the defects' absorption, below the Tauc gap or under 0.25 eV in r²SCAN. A nearly gapless cell's index can be a fifth from the others'.", "check_against_measurements": {"summary": "Against measurements on chalcogenide films and glasses, this method's mean error, and its root-mean-square error in a change, were: density 3% low and 4% (32 cases, and 1 with no value); Young's modulus 14% low and 20% (32 cases); index 7% high and 11% (18 cases); dielectric constant κ 4% high and 24% (8 cases, and 2 with no value); Tauc gap 22% low and 29% (27 cases). Over amorphous materials of all sorts, they were 1% high and 2% for 50 bond lengths, and 1% high and 13% for 53 coordination numbers. Between like materials the Tauc gap did no better than predicting no change. There were too few cases to judge dielectric constant κ. No formation energy or thermal conductivity was compared.", "properties": {"density": {"bar": "met", "least_change_taken_as_resolved": "10%"}, "Young's modulus": {"bar": "missed, with an error in a change of 20%, against a bar of 13% and 44% for predicting no change", "least_change_taken_as_resolved": "22%"}, "refractive index": {"bar": "missed, with an error in a change of 11%, against a bar of 3.5% and 22% for predicting no change", "least_change_taken_as_resolved": "13%"}, "mean bond length": {"bar": "missed, with an error in a change of 2.7% among films, against a bar of 2% and 22% for predicting no change", "least_change_taken_as_resolved": "4%"}, "mean coordination number": {"bar": "missed, with an error in a change of 13% (15% among films), against a bar of 10% and 69% for predicting no change", "least_change_taken_as_resolved": "17%"}}, "failed": {"Tauc gap, between like materials": "an error in a change of 29%, against a bar of 9% and 24% for predicting no change"}}, "remarks": ["Tauc's line is fitted to the cells' mean r²SCAN spectrum of independent electrons, raised by that much, where α is 100,000 to 400,000 cm⁻¹."], "density_g_per_cm3": {"mean": 4.587, "standard_error": 0.026, "cells": 6}, "youngs_modulus_gpa": {"mean": 19.717, "standard_error": 1.159, "cells": 6}, "refractive_index": {"mean": 2.991, "standard_error": 0.046, "cells": 4}, "static_dielectric_constant": {"mean": 17.023, "standard_error": 0.801, "cells": 4}, "tauc_gap_ev": {"mean": 1.392, "standard_error": 0.06, "cells": 4}, "mean_coordination": {"mean": 2.67, "standard_error": 0.011, "cells": 6}, "mean_bond_length_angstrom": {"mean": 2.496, "standard_error": 0.003, "cells": 6}, "formation_energy_ev_per_atom": {"mean": -0.185, "standard_error": 0.003, "cells": 6}, "reuss_lower_bound_on_youngs_modulus_gpa": 16.444, "neighbours": {"Ge": {"Ge": {"number": 0.1, "median_distance_angstrom": 2.575}, "S": {"number": 0.917, "median_distance_angstrom": 2.255}, "Sb": {"number": 0.208, "median_distance_angstrom": 2.728}, "Se": {"number": 2.45, "median_distance_angstrom": 2.391}}, "S": {"Ge": {"number": 1.222, "median_distance_angstrom": 2.255}, "Sb": {"number": 0.878, "median_distance_angstrom": 2.502}}, "Sb": {"Ge": {"number": 0.189, "median_distance_angstrom": 2.728}, "S": {"number": 0.598, "median_distance_angstrom": 2.502}, "Sb": {"number": 0.348, "median_distance_angstrom": 2.934}, "Se": {"number": 2.0, "median_distance_angstrom": 2.65}}, "Se": {"Ge": {"number": 1.14, "median_distance_angstrom": 2.391}, "Sb": {"number": 1.023, "median_distance_angstrom": 2.65}}}, "spectrum": {"note": "Near and below the gap it includes the defect states that so fast a quench leaves.", "photon_energy_ev": [0.4, 0.9, 1.4, 1.9, 2.4, 2.9, 3.4, 3.9, 4.4], "epsilon_2": [0.0, 0.025, 0.775, 2.155, 5.056, 7.851, 9.919, 10.728, 10.531]}, "notes_on_the_results": {"remarks": ["HSE06's highest filled and lowest empty levels at Γ, which may be a defect's, lie 1.03, 0.92, 1.75, 1.64 eV apart in the cells. It puts the six levels on each side of the gap 0.42 eV further apart, on average, than r²SCAN does.", "The cells' own indices are 3.090, 3.042, 2.902, 2.924, and those cells' mean density is 4.583 g/cm³."]}, "run_times": ["melt and quench on a learned NEP in LAMMPS, and an anneal on PET-MAD-S 1.6, 6 runs (100 atoms): 791 to 1,068 s each on 4 vCPUs (AMD EPYC, Intel Xeon).", "r²SCAN+rVV10 relaxation in VASP, 6 runs (100 atoms): 1,193 to 2,585 s each on 16 vCPUs (AMD EPYC, Intel Xeon).", "r²SCAN response to a field in VASP, 4 runs (100 atoms): 2,401 to 3,503 s each on 16 vCPUs (AMD EPYC, Intel Xeon).", "r²SCAN+rVV10 force constants in VASP, 4 runs (100 atoms): 684 to 1,154 s each on 16 vCPUs (AMD EPYC, Intel Xeon).", "r²SCAN+rVV10 elastic constants in VASP, 6 runs (100 atoms): 849 to 2,577 s each on 16 vCPUs (AMD EPYC).", "HSE06 levels in VASP, 4 runs (100 atoms): 233 to 244 s each on 16 vCPUs (AMD EPYC, Intel Xeon).", "r²SCAN optical spectrum in VASP, 4 runs (100 atoms): 527 to 1,073 s each on 16 vCPUs (AMD EPYC, Intel Xeon)."]}